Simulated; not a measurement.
{"formula": "CoAg3Zn4", "space_group": "P4/mmm", "property": "magnetic ground state among collinear orders", "method": {"name": "r²SCAN", "program": "dft", "known_error": "On metals of V to Ni other than oxides and halides in our tests, it told rightly whether a magnet has a net moment or is an antiferromagnet in 82 of 96, made strong magnets' net moments 14% too large on average, and gave moments to 13 of 22 that have no magnetic order. Its competing phases and elements may have used any of our builds. Put on one zero, their energies agreed within 0.13 meV per atom in nine of ten, but about one magnetic run in fifty ended in another state."}, "notes": ["The moments are spins alone, and a site's is that within a sphere whose radius is about 0.4 of its atom's shortest bond.", "r²SCAN puts the magnetic metals Cr, Fe and Co too low in energy beside many of their compounds, so one that has been made can seem unstable, most of all where that element is among its competing phases.", "Plain r²SCAN's moments in the antiferromagnetic metals that we tested were about right where the measured ones are large, but 1 to 2 μB too high where those are about 2 μB or less. Plain r²SCAN also gives moments, small or large, to many metals that have no magnetic order."], "caution": "Some of these results are doubtful; see the notes after them.", "structure": {"cell": {"a": 2.977, "c": 13.229}, "sites": [["Co", "1a", 0, 0, 0], ["Ag", "1b", 0, 0, 0.5], ["Ag", "2g", 0, 0, 0.2352], ["Zn", "2h", 0.5, 0.5, 0.1022], ["Zn", "2h", 0.5, 0.5, 0.3677]], "relaxed_in": "r²SCAN", "starting_structure": "a calculated one from the Alexandria database"}, "values": {"magnetic_order": "antiferromagnetic", "kind_of_order_is_decided_in_this_method": true, "net_moment_μB_per_formula_unit": 0.0, "site_moments_μB": {"Co": [1.54, -1.54]}, "list_of_orders": [{"order": "the ground state's order (spins opposed in all of the Co–Co pairs at 3.00 Å, none at 4.24 Å and all at 13.07 Å)", "energy_meV_per_magnetic_atom": -120}, {"order": "spins opposed in all of the Co–Co pairs at 3.00 Å, none at 4.24 Å and none at 13.07 Å", "energy_meV_per_magnetic_atom": -104}, {"order": "spins opposed in half of the Co–Co pairs at 3.00 Å, all at 4.24 Å and none at 13.07 Å", "energy_meV_per_magnetic_atom": -82}, {"order": "spins opposed in half of the Co–Co pairs at 3.00 Å, all at 4.24 Å and all at 13.07 Å", "energy_meV_per_magnetic_atom": -80}, {"order": "parallel spins", "energy_meV_per_magnetic_atom": 0}]}, "ground_state": {"method": "r²SCAN", "program": "dft", "energy_above_hull_meV_per_atom": 38}, "notes_on_the_results": {"notes": ["By their coarse meshes of k-points, the list's energies can be several meV off.", "Spins are opposed in all of the Co–Co pairs at 2.98 Å and in none at 4.21 Å. The spins form alternating (111) layers, 2.1 Å apart.", "This is the lowest state found from 12 collinear starts. The list's distances and energies, per Co, are from rougher runs with fewer k-points, on the structure relaxed from parallel spins. With the two compared states relaxed and with the full k-points, this state lies 125 meV per Co below parallel spins. The list leaves out further states, from −45 up."]}}